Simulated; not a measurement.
{"formula": "Mn3Ti5O16", "space_group": "Cm", "property": "effective masses", "method": {"name": "r²SCAN+U without spin–orbit coupling or phonons, as the bare bands' conductivity masses, averaged over each edge's carriers at 300 K", "program": "The DFT code and BoltzTraP2 26.3.1"}, "notes": ["A carrier's mass is the harmonic mean over directions.", "The distance to the next band is the least at one k-point, among the states within 0.1 eV of the edge.", "The moments are held in their order, which a real crystal may have lost at 300 K. Another order, even of nearly the same energy, can halve or double a heavy mass.", "Values are capped at 50 mₑ. A heavier mass is only rough, and the interpolation's noise can make it far too light.", "These masses can depend strongly on the U, and with the same U two codes differed by a quarter in one of our tests. Real carriers in such a crystal may hop as small polarons, which are left out.", "The remaining notes are on the crystal's structure and ground state.", "In our tests on oxides, the gap in r²SCAN with a U missed measured ones by 0.5 eV on average, and was about as often too wide as too narrow.", "r²SCAN+U can choose the wrong magnetic order, or give one to a crystal that really has none."], "caution": "Some of these results are doubtful; see the notes after them.", "structure": {"cell": {"a": 10.044, "b": 5.808, "c": 8.956, "beta": 91.37}, "sites": [["Mn", "2a", 0, 0, 0], ["Mn", "4b", 0.0871, 0.2544, 0.4991], ["Ti", "2a", 0.3359, 0, 0.4962], ["Ti", "2a", 0.5055, 0, 0.2184], ["Ti", "2a", 0.8454, 0, 0.7156], ["Ti", "4b", 0.251, 0.2527, 0.9958], ["O", "2a", 0.0077, 0, 0.607], ["O", "2a", 0.1642, 0, 0.8951], ["O", "2a", 0.1657, 0, 0.3959], ["O", "2a", 0.3425, 0, 0.1086], ["O", "2a", 0.5119, 0, 0.6078], ["O", "2a", 0.6508, 0, 0.3808], ["O", "2a", 0.6938, 0, 0.8688], ["O", "2a", 0.8421, 0, 0.1095], ["O", "4b", 0.0878, 0.2524, 0.1098], ["O", "4b", 0.2578, 0.2523, 0.6092], ["O", "4b", 0.4139, 0.2863, 0.8747], ["O", "4b", 0.4363, 0.2189, 0.3736]], "relaxed_in": "r²SCAN+U (U = 1.7 eV on Mn and 1.4 eV on Ti)", "starting_structure": "a calculated one from the Alexandria database"}, "values": {"electron_mass_mₑ": 5.0, "electron_masses_by_direction_mₑ": {"along b": 2.4, "at 6° from a": 6.7, "at 6° from the normal to the ab plane": 31}, "electron_density_of_states_mass_mₑ": 7.4, "effective_density_of_conduction_states_at_300_K_per_cm3": 5.1e+20, "distance_to_the_next_conduction_band_of_its_spin_eV": 0.0, "hole_mass_mₑ": 14, "hole_masses_by_direction_mₑ": {"along b": 5.9, "at 18° from [101]": 30, "at 12° from [10−1]": "over 50"}, "hole_density_of_states_mass_mₑ": 9.1, "effective_density_of_valence_states_at_300_K_per_cm3": 6.8e+20, "distance_to_the_next_valence_band_of_its_spin_eV": 0.06}, "ground_state": {"method": "r²SCAN+U", "program": "dft", "energy_above_hull_meV_per_atom": 97, "magnetic_order": "antiferromagnetic"}, "notes_on_the_results": {"notes": ["Holes: 5.92 mₑ along b, 30.0 at 18° from [101] and 120 at 12° from [10−1], with a harmonic mean of 14.3. Their density-of-states mass, with all bands and valleys, is 9.06 mₑ. At the edge's own wavevector, the next band of its spin lies 0.16 eV lower. Among the states within 0.1 eV of the edge, that vertical distance falls to about 0.06 eV.", "The magnetic cell is twice as large as the crystal's primitive cell. That folds the bands, so the next band can be the same one, brought from another wavevector."], "on_the_method": {"known_error": "We have no test on magnets or on bands as narrow as its electrons' and holes', whose masses depend strongly on the functional and the U, and whose real carriers often hop as small polarons."}}, "run_times": {"this_property": ["r²SCAN+U single point with band energies, 9 runs (48 atoms, 96 k-points, spin-polarised): from 80 s (bands at 1 k-point) to 6.0 min (bands at 160 k-points) on 16 vCPUs (AMD EPYC), summing to 34 min.", "BoltzTraP2, band interpolation and Boltzmann transport (48 atoms, 30 bands, 471 irreducible k-points): 11 s on 4 vCPUs (AMD EPYC).", "Together these used 9.2 vCPU-hours."]}}